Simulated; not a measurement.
{"defect": "a dangling bond on C, backed by three C (a C on a Si site of the top layer)", "passivant": "O", "place": "1.1 Å into the 4H-SiC from interface 1, the Si face, (0001), of 4H-SiC under SiO₂", "stack": "SiO₂ on the polar faces of 4H-SiC (model 4)", "series": ["one dangling bond's passivants (at H183, a dangling bond on C, backed by three C (a C on a Si site of the top layer)) in a stack of SiO₂ on the polar faces of 4H-SiC (model 4), by the passivant"], "model": "The clean cell has 280 atoms and is 11.1 × 11.1 Å in the plane. It repeats 15 Å of 4H-SiC and 11 Å of amorphous SiO₂, with no vacuum. In the plane the 4H-SiC has r²SCAN's lattice constant (a = 3.078 Å). The film is one small, fully bonded network of about 2.3 g/cm³, which stands in for the glass. Interface 1 has 11 Si–O bonds to the film, with one C adatom on a hollow between three Si (the H3 site) and one C atom on a Si site of the top plane. Interface 2 has six C–Si and three C–O bonds to the film. The cell is one of 48 networks that were annealed by switching bonds under a model of springs, with eight H atoms on chosen sorts of site. The learned potential PET-MAD relaxed the lowest, and r²SCAN chose among eight for a low energy, a clean gap, a small field in the channel and a usual density. The cell was aged until 47 anneals and pushes with PET-MAD proposed nothing that r²SCAN put 0.01 eV lower. r²SCAN then relaxed its atoms and its period. A real interface has many local structures, and this is only one.", "method": "Plane-wave PAW DFT in our DFT code, with waves that fade out about a cutoff of 510 eV and end at 561, the one k-point (¼, ¼, ¼) and 0.01 eV of Gaussian smearing. The meta-GGA r²SCAN and the screened hybrid HSE06 each relaxed all the atoms, at a fixed lattice. The learned potential PET-MAD, which knows no charge, relaxed 11 starts of the bare defect and 40 with the passivant, and proposed their forms. Rough neutral single points, and then the relaxed states' orbitals, suggested which charges could be stable with the Fermi level between about -1.6 and 4.7 eV on HSE06's scale below. No charge past ±4 was tried, nor past ±2 in a cell that differs from the clean one only by an O atom or an added H. r²SCAN relaxed the likeliest forms, and any that were built by rule, with the charge +1, 0 or −1 when bare and +3, +2, +1, 0 or −1 with the passivant. In each charge that the passivated one held, it also relaxed any new form among the lowest two that another learned potential found from those forms and 32 or more distortions. For the passivated defect that search had two rounds, whose starts and forms are counted together, repeats included. The second had more and other distortions, and handed up to twice as many forms to r²SCAN. HSE06 relaxed the lowest of them, and further starts. Each charge's lowest state was then solved again with a free spin and a search for lower electronic states. A charge counts only if it stays at the defect, and its periodic images are removed by this study's own solution of Komsa and Pasquarello's model for layered dielectrics. The single points are only of the charges that HSE06 holds. So small a cell can't show a shallow level. A layer's band edges are calculated apart, in the same functional on a k-mesh, and lined up by the potential at its inner atoms. They are the bulk material's, and lack a thin layer's confinement, though a monolayer's are those of the lone sheet. A crystal's have r²SCAN's shift from spin–orbit coupling, which nothing else has, and a glass's lie in the tails of its bands. No energy has vibrations or temperature.", "known_errors": "Against 10 measured activation energies of H₂'s reaction with dangling bonds and of the H's loss, with zero-point terms, HSE06 was 0.35 eV off on average (16% of their size). That missed our marks, but beat predicting no change between like cases. The others' mean misses were: HISS 0.36 eV (17%), r²SCAN 0.39 eV (18%). At the Si and Ge of a channel, its barriers counted from H₂ in the gas were on average 0.33 eV too low (21%), and its energies to free an H atom 0.48 eV too high (18%). Some of the measured barriers count from H₂ dissolved in the oxide, which could move that first error by 0.1 eV (6%) either way. Those are all in Si, SiGe, SiC or SiO₂, and no other material's, passivant's or step's energy was checked. r²SCAN's anharmonic X–H stretches were on average 2.6% from 12 measured ones, some of them on free surfaces. That failed our check, as it did no better between like cases than predicting no change. Against 10 measured levels of dangling bonds at Si and SiC under SiO₂, HSE06 was 0.58 eV off on average (28% of the gap). That failed our check, as it did no better between like cases than predicting no change. On Si its +1/0 levels were on average 0.31 eV too low (28%), and its 0/−1 levels 0.13 eV too high (12%). On SiC those of a C adatom over a second-layer C, which may not be the measured centre, were 2.01 eV too high (62%). On the hollow site, which was tried afterwards, its +1/0 level was 0.43 eV too low (13%), and its 0/−1 level 0.92 eV too high (28%). Against 46 measured levels of main-group defects in bulk crystals, placed in the middle of such stacks' channels, HSE06 gave a value for 43, and was 0.13 eV off on average (7% of the gap). That missed our marks, but beat predicting no change between like cases. Against 24 measured levels of transition metals placed likewise, HSE06 was 0.18 eV off on average (13% of the gap). That passed our check. Against 9 measured levels in insulators, which are less surely assigned, HSE06 gave a value for 7, and was 0.54 eV off on average (8% of the insulator's calculated gap), mostly too low. That missed our marks, but beat predicting no change between like cases. Against 36 measured valence offsets at insulators, HSE06 was 0.73 eV off on average (36% of their size), mostly too low. That missed our marks, but beat predicting no change between like cases. HSE06's isotropic hyperfine couplings were a median of 22% from 9 measured ones. That missed our marks, but beat predicting no change between like cases. This stack's HSE06 barrier for holes from 4H-SiC into amorphous SiO₂, at its (0001) face, is 0.30 eV (11%) under the median of 4 laboratories' measurements, which span 1.1 eV. This stack's HSE06 barrier for electrons from the valence edge of 4H-SiC into amorphous SiO₂, at its (0001) face, is 1.05 eV (18%) under one laboratory's measurement. A 4×4 k-mesh moved r²SCAN's formation energies of seven defects by up to 0.03 eV (about 1%) in a stack on Si that is 12 Å wide, and a Si vacancy's by 0.18 eV (about 5%) in one of 11 Å. The search for forms had one round unless the method says two, and it can miss a lower one, above all in a glass. After one round, a harder search put some charge over 0.1 eV lower in r²SCAN in 18 of 70 random defects, by 0.55 eV on average (19% of those formation energies) and up to 1.3. After two, a third round did so in 8 of 50 others, by 0.47 eV on average (23% of those formation energies) and up to 1.0. A state with fewer than two unpaired electrons had our DFT code's light search for lower electronic states, and its standard one lowered none of 180 such states. In 139 defects, VASP's r²SCAN levels on the same structures differed by 0.02 eV on average (0.8% of the first layer's HSE06 gap). In 73 cases drawn at random, a wider search from another seed found a passivated form over 0.1 eV lower in r²SCAN for 21, by up to 3.44 eV (74% of its binding energy). In 69 cases, VASP's r²SCAN binding energy on the same structures differed by 0.03 eV on average (0.5%).", "notes": ["The stack was built round an H atom at this site, so a larger passivant may have less room than one that was there as the insulator grew.", "In each charge the search preferred forms in which the passivant stays as a cap on that atom. One with other bonds can be lower.", "In HSE06 the passivant isn't only a cap, as it also bonds to other atoms: in charge +1, C153. Such a charge's energies aren't those of one bond.", "Where a charge has rebonded, that goes into its binding and reaction energies too.", "Bare: At a level outside the gap of 4H-SiC, one of the two charges would in time give its carrier to those bands. It stays at the defect here, since this thin cell's gap is wider or its own atoms hold it.", "With the passivant: In HSE06's charge +1, 0 and −1 every held start rebonded, so that the defect left the site at which it was made, or spread into the glass.", "With the passivant: In charge −1 it lies 0.0 Å into the 4H-SiC from interface 1, the Si face, (0001), of 4H-SiC under SiO₂."], "conventions": "Edges, levels and orbitals count from each functional's own valence edge of 4H-SiC, where that layer comes nearest to the bare defect. A built-in field makes that edge vary with depth, which moves any energy that changes the charge. A binding energy is what it takes to remove the passivant, and a reaction energy is negative where passivation gives energy off. An energy at an edge or at mid-gap has the Fermi level there in 4H-SiC, and each defect in its lowest held charge. Atoms keep their numbers in the clean stack, added ones follow those, and z runs across the layers. Each near atom is at its periodic image nearest the defect, so a bond may cross the cell's edge. An IAO charge is an atom's charge in our DFT code's intrinsic atomic orbitals.", "band_edges_eV": {"HSE06": {"4H-SiC": {"valence": 0.0, "conduction": 3.13}, "amorphous SiO₂": {"valence": -2.52, "conduction": 4.95}}, "HISS": {"4H-SiC": {"valence": 0.0, "conduction": 3.67}, "amorphous SiO₂": {"valence": -2.87, "conduction": 5.67}}, "TASK": {"4H-SiC": {"valence": 0.0, "conduction": 2.96}, "amorphous SiO₂": {"valence": -2.3, "conduction": 6.19}}, "r²SCAN": {"4H-SiC": {"valence": 0.0, "conduction": 2.6}, "amorphous SiO₂": {"valence": -2.1, "conduction": 4.26}}, "G₀W₀ from HSE06, in the bulk crystal, on HSE06's scale, with no like correction to the defect's levels": {"known_error": "G₀W₀'s edges aren't shown to be better than the hybrids'. It has no vertex terms or vibrations, its gap of Si is 1.41 eV, or 26% over the 1.12 measured at room temperature, and a start from r²SCAN made seven crystals' gaps 6 to 15% narrower.", "4H-SiC": {"valence": -0.68, "conduction": 3.01}}}, "binding_energy_eV": {"against a free O atom": {"with both in charge +1": {"HSE06": 3.99, "HISS": 4.11, "r²SCAN": 4.15}, "with both in charge 0": {"HSE06": 4.31, "HISS": 4.37, "r²SCAN": 4.67}, "with both in charge −1": {"HSE06": 5.91, "HISS": 6.11, "r²SCAN": 6.16}, "at the valence edge": {"HSE06": 3.99, "HISS": 4.11, "r²SCAN": 4.15}, "at mid-gap": {"HSE06": 4.31, "HISS": 4.37, "r²SCAN": 4.67}, "at the conduction edge": {"HSE06": 5.69, "HISS": 5.83, "r²SCAN": 5.89}}}, "reaction_energy_at_mid-gap_eV": {"exchanging atoms with O₂ molecules": {"HSE06": -1.6, "HISS": -1.84, "r²SCAN": -1.85}, "from H₂O, giving off H₂": {"HSE06": 1.02, "HISS": 0.92, "r²SCAN": 0.64}}, "effect on the gap of 4H-SiC": {"bare, it has a deep level in the gap; with the passivant, it has a deep level in the gap, with a charge that has rebonded": ["HSE06", "HISS", "TASK", "r²SCAN"]}, "lowest_held_charges_as_the_Fermi_level_rises_through_that_gap": {"bare": {"HSE06": ["+1", "0"], "HISS": ["+1", "0"], "TASK": ["+1", "0"], "r²SCAN": ["+1", "0"]}, "passivated": {"HSE06": ["+1", "0", "−1"], "HISS": ["+1", "0", "−1"], "TASK": ["+1", "0", "−1"], "r²SCAN": ["+1", "0", "−1"]}}, "charge_transition_levels_eV": {"bare": {"+1/0": {"HSE06": 1.48, "HISS": 1.66, "TASK": 1.17, "r²SCAN": 1.05}, "0/−1": {"HSE06": 3.35, "HISS": 3.95, "TASK": 3.08, "r²SCAN": 2.87}}, "passivated": {"+1/0": {"HSE06": 1.15, "HISS": 1.4, "TASK": 0.17, "r²SCAN": 0.53}, "0/−1": {"HSE06": 1.76, "HISS": 2.21, "TASK": 1.35, "r²SCAN": 1.38}}}, "agreement_of_the_functionals": {"spread_of_the_binding_energy_at_mid-gap": "0.36 eV, or 8% of HSE06's binding energy", "all_give_the_reaction_with_the_elements_one_sign": true}, "bare_at_mid-gap_in_HSE06": [{"charge": "0", "net_spin_moment_mu_B": 1, "atoms": [{"atom": "C169", "bonds_angstrom": {"C153": 1.575, "C152": 1.575, "C155": 1.578}, "bond_angles_degrees": [117.2, 117.7, 117.8], "iao_charge": 0.01, "iao_charge_in_the_clean_stack": -0.1}], "largest_move_of_a_host_atom_angstrom": {"within 5 Å": 0.17, "beyond": 0.01}, "hirshfeld_spins": {"C169": 0.57}, "hyperfine_couplings_MHz": [{"atom": "C169", "isotope": "C-13", "isotropic": 177.4, "principal_values": [105.4, 105.4, 321.3]}, {"atom": "Si137", "isotope": "Si-29", "isotropic": -73.7, "principal_values": [-85.5, -68.0, -67.5]}, {"atom": "Si140", "isotope": "Si-29", "isotropic": -73.6, "principal_values": [-85.3, -68.1, -67.5]}, {"atom": "C153", "isotope": "C-13", "isotropic": -19.7, "principal_values": [-21.7, -20.1, -17.3]}], "localised_orbitals": [{"eV": 1.12, "spin": "up", "filling": 1.0, "share_on_the_near_atoms": 0.83, "largest_shares": {"C169": 0.44}}], "included_correction_for_periodic_images_eV": 0.0}], "passivated_in_HSE06": [{"charge": "+1", "net_spin_moment_mu_B": 0, "atoms": [{"atom": "O281", "bonds_angstrom": {"C169": 1.309, "C153": 1.504}, "bond_angles_degrees": [116.5], "iao_charge": -0.33}, {"atom": "C169", "bonds_angstrom": {"O281": 1.309, "C155": 1.475, "C152": 1.48}, "bond_angles_degrees": [113.5, 115.3, 131.2], "iao_charge": 0.45, "iao_charge_in_the_clean_stack": -0.1}, {"atom": "C153", "bonds_angstrom": {"O281": 1.504, "Si170": 1.865, "Si167": 1.876, "Si138": 1.939}, "bond_angles_degrees": [98.3, 100.6, 108.6, 112.7, 113.9, 122.1], "iao_charge": -0.64, "iao_charge_in_the_clean_stack": -0.8}], "new_bonds_angstrom": {"C153–O281": 1.5, "C169–O281": 1.31}, "broken_bonds_angstrom": {"C153–C169": 2.39}, "largest_move_of_a_host_atom_angstrom": {"within 5 Å": 0.43, "beyond": 0.07}, "localised_orbitals": [{"eV": 1.86, "spin": "both", "filling": 0.0, "share_on_the_near_atoms": 0.84, "largest_shares": {"C169": 0.41, "C155": 0.06, "O281": 0.06}}], "included_correction_for_periodic_images_eV": 0.08}, {"charge": "0", "net_spin_moment_mu_B": 1, "atoms": [{"atom": "O281", "bonds_angstrom": {"C169": 1.206}, "iao_charge": -0.41}, {"atom": "C169", "bonds_angstrom": {"O281": 1.206, "C152": 1.57, "C155": 1.572}, "bond_angles_degrees": [118.2, 118.5, 122.5], "iao_charge": 0.39, "iao_charge_in_the_clean_stack": -0.1}, {"atom": "C153", "bonds_angstrom": {"Si170": 1.82, "Si167": 1.835, "Si138": 1.843}, "bond_angles_degrees": [114.1, 115.5, 117.9], "iao_charge": -0.88, "iao_charge_in_the_clean_stack": -0.8}], "new_bonds_angstrom": {"C169–O281": 1.21}, "broken_bonds_angstrom": {"C153–C169": 2.68}, "largest_move_of_a_host_atom_angstrom": {"within 5 Å": 0.55, "beyond": 0.1}, "hirshfeld_spins": {"C153": 0.57}, "hyperfine_couplings_MHz": [{"atom": "C153", "isotope": "C-13", "isotropic": 93.1, "principal_values": [28.1, 28.2, 223.0]}, {"atom": "Si167", "isotope": "Si-29", "isotropic": 36.9, "principal_values": [34.5, 37.3, 38.9]}, {"atom": "Si170", "isotope": "Si-29", "isotropic": 35.7, "principal_values": [34.2, 35.6, 37.4]}, {"atom": "Si138", "isotope": "Si-29", "isotropic": 33.6, "principal_values": [31.2, 33.3, 36.3]}], "localised_orbitals": [{"eV": -0.74, "spin": "down", "filling": 1.0, "share_on_the_near_atoms": 0.43, "largest_shares": {"O281": 0.23, "C152": 0.05, "C155": 0.05}}, {"eV": 2.27, "spin": "down", "filling": 0.0, "share_on_the_near_atoms": 0.65, "largest_shares": {"C153": 0.51}}, {"eV": 4.27, "spin": "up", "filling": 0.0, "share_on_the_near_atoms": 0.47, "largest_shares": {"C169": 0.17, "O281": 0.11}}, {"eV": 4.31, "spin": "down", "filling": 0.0, "share_on_the_near_atoms": 0.4, "largest_shares": {"C169": 0.14, "O281": 0.09, "Si177": 0.02, "C155": 0.02}}], "included_correction_for_periodic_images_eV": 0.0, "near_atoms_angstrom": {"O281": [-0.18, 0.17, 0.55], "C169": [0.18, -0.17, -0.55], "C152": [-0.47, -1.45, -1.19], "C155": [1.44, 0.54, -1.17], "C153": [-1.68, 1.6, -1.33], "Si177": [0.71, -2.82, -0.58], "Si172": [2.86, -0.58, -0.53], "Si166": [-2.26, -1.93, -0.66], "Si173": [1.83, 2.35, -0.63], "O246": [0.73, -2.91, 1.06], "O233": [1.7, 2.51, 0.99], "O264": [-2.45, -1.9, 0.98], "Si167": [-3.22, 0.95, -0.57], "O225": [-3.18, 0.67, 1.06], "Si170": [-1.08, 3.18, -0.66], "O241": [-1.16, 3.14, 0.96], "O280": [1.62, 0.48, 3.05], "Si140": [1.51, 0.64, -3.09], "Si137": [-0.57, -1.52, -3.11], "C154": [2.42, -2.3, -1.16], "C124": [-0.19, 0.2, -3.74], "Si138": [-1.49, 1.44, -3.16]}}, {"charge": "−1", "net_spin_moment_mu_B": 0, "atoms": [{"atom": "O281", "bonds_angstrom": {"C169": 1.207}, "iao_charge": -0.45}, {"atom": "C169", "bonds_angstrom": {"O281": 1.207, "C152": 1.583, "C155": 1.588}, "bond_angles_degrees": [117.2, 117.5, 121.4], "iao_charge": 0.4, "iao_charge_in_the_clean_stack": -0.1}, {"atom": "C153", "bonds_angstrom": {"Si170": 1.774, "Si138": 1.783, "Si167": 1.788}, "bond_angles_degrees": [111.3, 111.9, 115.3], "iao_charge": -1.23, "iao_charge_in_the_clean_stack": -0.8}], "new_bonds_angstrom": {"C169–O281": 1.21}, "broken_bonds_angstrom": {"C153–C169": 2.59}, "largest_move_of_a_host_atom_angstrom": {"within 5 Å": 0.59, "beyond": 0.11}, "localised_orbitals": [{"eV": -0.08, "spin": "both", "filling": 1.0, "share_on_the_near_atoms": 0.35, "largest_shares": {"O281": 0.19, "C152": 0.04, "C155": 0.04, "C163": 0.03}}, {"eV": 0.02, "spin": "both", "filling": 1.0, "share_on_the_near_atoms": 0.51, "largest_shares": {"O281": 0.27, "C155": 0.06, "C152": 0.06}}, {"eV": 1.38, "spin": "both", "filling": 1.0, "share_on_the_near_atoms": 0.64, "largest_shares": {"C153": 0.5}}], "included_correction_for_periodic_images_eV": 0.12}], "higher_forms_with_the_passivant": {"charge 0": {"r²SCAN": [{"eV_higher": 0.62, "net_spin_moment_mu_B": 1, "new_bonds_angstrom": {"C153–O281": 1.52, "C169–O281": 1.35}, "broken_bonds_angstrom": {"C153–C169": 2.44}}]}}, "charges_tried_and_not_held_with_the_passivant": {"r²SCAN": {"+3": "a hole lay in the stack's own filled states, wholly or in part", "+2": "a hole lay in the stack's own filled states, wholly or in part"}}, "run_times": ["r²SCAN relaxation in our DFT code, 4 runs (279 to 280 atoms): 35 to 208 s each on 16 vCPUs (AMD EPYC, Intel Xeon).", "search of the defect's forms with the learned potential PET-MAD, 3 runs (279 to 280 atoms): 244 to 476 s each on 16 vCPUs (AMD EPYC, Intel Xeon).", "r²SCAN single point with a search for lower states in our DFT code, 4 runs (279 to 280 atoms): 97 to 285 s each on 16 vCPUs (AMD EPYC, Intel Xeon).", "r²SCAN rough single points on the proposed forms in our DFT code, 2 runs (279 to 280 atoms): 20 to 110 s each on 16 vCPUs (AMD EPYC, Intel Xeon).", "HSE06 relaxation in our DFT code (280 atoms): 266 s on 16 vCPUs (AMD EPYC).", "HSE06 single point with a search for lower states in our DFT code, 4 runs (279 to 280 atoms): 32 to 41 s each on one H200.", "HSE06 relaxation in our DFT code, 3 runs (279 atoms): 14 to 23 s each on one H200.", "HISS single point with a search for lower states in our DFT code, 4 runs (279 to 280 atoms): 43 to 75 s each on one H200.", "TASK single point with a search for lower states in our DFT code, 4 runs (279 to 280 atoms): 117 to 280 s each on 16 vCPUs (AMD EPYC, Intel Xeon).", "r²SCAN relaxation in our DFT code, 8 runs (280 atoms): 10 to 34 s each on one H100.", "relaxations with a learned potential, and not DFT, 6 runs (280 atoms): 5 to 13 s each on one shared H100.", "r²SCAN single point with a search for lower states in our DFT code, 3 runs (280 atoms): 13 to 17 s each on one H100.", "HSE06 relaxation in our DFT code, 3 runs (280 atoms): 17 to 31 s each on one H100.", "HSE06 single point with a search for lower states in our DFT code, 3 runs (280 atoms): 38 to 41 s each on one H100.", "HISS single point with a search for lower states in our DFT code, 3 runs (280 atoms): 47 to 56 s each on one H100.", "TASK single point with a search for lower states in our DFT code, 3 runs (280 atoms): 12 to 16 s each on one H100."]}